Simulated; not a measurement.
{"formula": "Ta8CN7", "space_group": "Fm-3m", "property": "core-level shift in X-ray photoemission", "of": {"line": "N 1s", "reference": "TiN, in space group 225"}, "method": {"name": "r²SCAN without spin–orbit coupling, with a core electron lifted to the Fermi level on one atom in a supercell of 64 atoms, and the valence electrons relaxed (ΔSCF). Our own script subtracts the reference crystal's result", "program": "VASP 6.6.1", "known_error": "In our tests on 43 lines of metals it missed the measured shifts by 0.3 eV on average, and Pd's and Pt's in intermetallics were about 0.6 too high."}, "notes": ["The sites of N are numbered as the structure lists them, and a value without a site is the mean over its atoms.", "A positive shift is a higher binding energy than the reference's. The initial-state part is from the level's depth in the ground state, and the screening part is positive where the hole is screened less well than in the reference. Satellites, vibrations and surfaces are left out.", "The level's depth is from the crystal's own cell, and the screening part from two runs of the supercell with the same settings, with the hole and without. There the hole's atom is a species of its own, and the others may have softer PAW files.", "The reference was calculated at its measured structure."], "values": {"binding_energy_from_the_fermi_level_eV": 398.33, "binding_energy_shift_eV": 1.16, "initial_state_part_eV": 1.24, "screening_part_eV": -0.08, "binding_energy_from_the_fermi_level_by_site_eV": {"N1": 397.97, "N2": 398.39}, "binding_energy_shift_by_site_eV": {"N1": 0.8, "N2": 1.22}, "initial_state_part_by_site_eV": {"N1": 0.92, "N2": 1.29}, "screening_part_by_site_eV": {"N1": -0.12, "N2": -0.07}, "counted_from": "the Fermi level", "reference_counted_from": "the Fermi level"}, "structure": {"cell": {"a": 8.817}, "sites": [["Ta", "8c", 0.25, 0.25, 0.25], ["Ta", "24e", 0.2426, 0, 0], ["C", "4a", 0, 0, 0], ["N", "4b", 0.5, 0.5, 0.5], ["N", "24d", 0, 0.25, 0.25]], "relaxed_in": "r²SCAN", "starting_structure": "an ordered model of a disordered alloy, made by putting other elements into a structure from the Materials Project or the Crystallography Open Database and relaxing it with the learned potential PET-OMat"}, "ground_state": {"method": "r²SCAN", "program": "our DFT code", "energy_above_hull_meV_per_atom": 325, "magnetic_order": "none"}, "run_times": {"this_property": ["VASP, r²SCAN ground state with its core levels, 2 runs: 46 s (2 atoms, 22×22×22 k-mesh) and 93 s (16 atoms, 8×8×8 k-mesh) on 16 vCPUs (AMD EPYC).", "VASP, r²SCAN ΔSCF core-level binding energy from a ground state and a core-hole run, 3 runs: from 6.1 min (54 atoms, 4×4×4 k-mesh) to 12 min (64 atoms, 32 k-points) on 16 vCPUs (AMD EPYC), summing to 24 min.", "Together these used 7.0 vCPU-hours.", "Its runs, timed or not, include those on its reference."]}}